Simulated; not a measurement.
{"formula": "Nb5Rh4Pt", "space_group": "P4/mmm", "property": "electric field gradients and quadrupole couplings", "method": {"name": "r²SCAN", "program": "dft", "known_error": "These runs use's own PAW data, which differ from the ground state's."}, "notes": ["The gradients are for atoms at rest. Vzz is the tensor's principal value of largest size. A coupling is the size of eQVzz/h, for the isotope's tabulated quadrupole moment Q (Stone, IAEA, INDC(NDS)-0833, 2021). A site's number counts its element's sites in the structure's order.", "Spin–orbit coupling is left out, which can move the gradients at and beside Pt. In our tests it moved some heavy elements' by next to nothing, and Bi's in Bi₂Se₃ by over half.", "We haven't compared a gradient at Pt with measurement, so the known error doesn't cover it."], "caution": "Some of these results are doubtful; see the notes after them.", "values": {"sites": {"Nb1": {"Vzz_1e21_V_per_m2": -1.43, "asymmetry": 0.0, "isotope": "93Nb", "quadrupole_coupling_size_MHz": 11.0, "highest_NQR_line_MHz": 1.84}, "Nb2": {"Vzz_1e21_V_per_m2": -2.0, "asymmetry": 0.0, "isotope": "93Nb", "quadrupole_coupling_size_MHz": 15.5, "highest_NQR_line_MHz": 2.58}, "Nb3": {"Vzz_1e21_V_per_m2": null}, "Rh1": {"Vzz_1e21_V_per_m2": 4.19, "asymmetry": 0.0}, "Rh2": {"Vzz_1e21_V_per_m2": 3.08, "asymmetry": 0.0}, "Pt": {"Vzz_1e21_V_per_m2": -8.78, "asymmetry": 0.0, "Vzz_axis": "along c"}}}, "structure": {"cell": {"a": 2.838, "c": 19.538}, "sites": [["Nb", "1a", 0, 0, 0], ["Nb", "2g", 0, 0, 0.1978], ["Nb", "2g", 0, 0, 0.3952], ["Rh", "2h", 0.5, 0.5, 0.0986], ["Rh", "2h", 0.5, 0.5, 0.2969], ["Pt", "1d", 0.5, 0.5, 0.5]], "relaxed_in": "r²SCAN", "starting_structure": "a calculated one from the Alexandria database"}, "ground_state": {"method": "r²SCAN", "program": "dft", "energy_above_hull_meV_per_atom": 12, "magnetic_order": "none"}, "notes_on_the_results": {"notes": ["In 10²¹ V/m², Vzz comes out as −0.33 (asymmetry 0.00) at Nb3. That isn't given as a value, since it changes much with the k-points.", "By Löwdin's projections in the DFT code, Pt's d orbitals hold 8.85 electrons, and dxy + dx²−y² − (dxz + dyz)/2 − dz² is +0.02, with z along the axis of Vzz. These counts move charge from anions to cations, so they compare only between sites with like neighbours, and to about 0.03 electron. A positive imbalance makes Vzz more positive, but uneven p orbitals, which aren't counted, often outweigh it.", "The gradient at Pt is what is left of large parts that cancel.", "At Nb1, Nb2, Rh1 and Rh2, a coarser mesh of k-points may change the gradient by up to a quarter, or by 0.04 × 10²¹ V/m² where it is small."]}, "run_times": {"this_property": ["r²SCAN single point with electric field gradients (10 atoms, 2,400 k-points): 79 s on 4 vCPUs (Intel Xeon).", "r²SCAN single point with electric field gradients on a coarser k-mesh as a check (10 atoms, 1,156 k-points): 74 s on 4 vCPUs (Intel Xeon).", "r²SCAN single point (10 atoms, 576 k-points): 23 s on 4 vCPUs (AMD EPYC).", "Together these used 12 vCPU-minutes."]}}